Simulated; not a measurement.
{"formula": "Y3Mg2RhIr2Zn", "space_group": "Amm2", "property": "electric field gradients and quadrupole couplings", "method": {"name": "r²SCAN", "program": "dft", "known_error": "These runs use's own PAW data, which differ from the ground state's."}, "notes": ["The gradients are for atoms at rest. Vzz is the tensor's principal value of largest size. A coupling is the size of eQVzz/h, for the isotope's tabulated quadrupole moment Q (Stone, IAEA, INDC(NDS)-0833, 2021). A site's number counts its element's sites in the structure's order.", "Spin–orbit coupling is left out, which can move the gradients at and beside Ir. In our tests it moved some heavy elements' by next to nothing, and Bi's in Bi₂Se₃ by over half.", "At Y1, Y2, Mg, Rh and Zn, a coarser mesh of k-points may change the gradient by up to a quarter, or by 0.04 × 10²¹ V/m² where it is small."], "caution": "Some of these results are doubtful; see the notes after them.", "values": {"sites": {"Y1": {"Vzz_1e21_V_per_m2": 3.62, "asymmetry": 0.91}, "Y2": {"Vzz_1e21_V_per_m2": 3.92, "asymmetry": 0.57}, "Mg": {"Vzz_1e21_V_per_m2": -0.87, "asymmetry": 0.01, "isotope": "25Mg", "quadrupole_coupling_size_MHz": 4.19, "highest_NQR_line_MHz": 1.26}, "Rh": {"Vzz_1e21_V_per_m2": 4.87, "asymmetry": 0.46}, "Ir": {"Vzz_1e21_V_per_m2": 15.4, "asymmetry": 0.47, "Vzz_axis": "along a", "isotope": "191Ir", "quadrupole_coupling_size_MHz": 305, "highest_NQR_line_MHz": 158}, "Zn": {"Vzz_1e21_V_per_m2": 2.17, "asymmetry": 0.88, "isotope": "67Zn", "quadrupole_coupling_size_MHz": 6.39, "highest_NQR_line_MHz": 1.72}}}, "structure": {"cell": {"a": 3.996, "b": 12.455, "c": 7.188}, "sites": [["Y", "2a", 0, 0, 0], ["Y", "4d", 0, 0.2016, 0.3666], ["Mg", "4e", 0.5, 0.1204, 0.6965], ["Rh", "2a", 0, 0, 0.5623], ["Ir", "4e", 0.5, 0.1667, 0.0743], ["Zn", "2b", 0.5, 0, 0.3293]], "relaxed_in": "r²SCAN", "starting_structure": "a calculated one from the Open Quantum Materials Database"}, "ground_state": {"method": "r²SCAN", "program": "dft", "energy_above_hull_meV_per_atom": 13, "magnetic_order": "none"}, "notes_on_the_results": {"notes": ["By Löwdin's projections in the DFT code, Ir's d orbitals hold 8.39 electrons, and dxy + dx²−y² − (dxz + dyz)/2 − dz² is +0.03, with z along the axis of Vzz. These counts move charge from anions to cations, so they compare only between sites with like neighbours, and to about 0.03 electron. A positive imbalance makes Vzz more positive, but uneven p orbitals, which aren't counted, often outweigh it.", "The gradient at Ir is less sure than the known error says.", "Where the asymmetry is near 1, Vzz's sign and axis say little."]}, "run_times": {"this_property": ["r²SCAN single point with electric field gradients (9 atoms, 2,448 k-points): 2.5 min on 4 vCPUs (Intel Xeon).", "r²SCAN single point with electric field gradients on a coarser k-mesh as a check (9 atoms, 1,080 k-points): 57 s on 4 vCPUs (Intel Xeon).", "r²SCAN single point (9 atoms, 480 k-points): 48 s on 4 vCPUs (AMD EPYC).", "Together these used 17 vCPU-minutes."]}}